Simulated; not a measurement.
{"formula": "Rb2MgBr4", "space_group": "I4/mmm", "property": "relaxed structure and formation energy", "method": {"name": "r²SCAN+rVV10", "program": "dft", "known_error": "On compounds with a large volume per atom in our tests, it missed measured formation enthalpies by 0.06 eV per atom and volumes by 1.7% on average. Its competing phases and elements may have used any of our builds. Put on one zero, their energies agreed within 0.13 meV per atom in nine of ten, but about one magnetic run in fifty ended in another state."}, "notes": ["A learned potential took the relaxation's first steps, and DFT finished it. No distortion of lower symmetry was looked for, except any that an order of spins or orbitals brings, so the crystal may be unstable against one.", "The hull is built from a list of measured and predicted phases of these elements, in the same method. Most of those were relaxed by a learned potential and then loosely by DFT, which in a few left the potential's cell as it was.", "A label such as Br1 counts that element's sites, in the structure's order.", "The formation energy is relative to bcc Rb, hcp Mg and solid Br₂.", "The gap of a halide in r²SCAN+rVV10 is typically 25 to 35% too narrow, by our tests."], "structure": {"cell": {"a": 5.262, "c": 16.884}, "sites": [["Rb", "4e", 0, 0, 0.3584], ["Mg", "2a", 0, 0, 0], ["Br", "4c", 0, 0.5, 0], ["Br", "4e", 0, 0, 0.1586]], "relaxed_in": "r²SCAN+rVV10", "before_relaxation": {"source": "a calculated one, made by putting other elements into a structure from the Materials Project or the Crystallography Open Database and relaxing it with the learned potential PET-OMat", "space_group": "I4/mmm", "cell": {"a": 5.404, "c": 17.171}, "sites": [["Rb", "4e", 0, 0, 0.3588], ["Mg", "2a", 0, 0, 0], ["Br", "4c", 0, 0.5, 0], ["Br", "4e", 0, 0, 0.1563]]}}, "values": {"formation_energy_eV_per_atom": -1.883, "energy_above_hull_meV_per_atom": 8, "cohesive_energy_eV_per_atom": 3.23, "band_gap_eV": 4.54, "gap_is_direct": false, "least_direct_gap_eV": 4.79, "density_g_per_cm3": 3.66, "volume_Å3_per_atom": 33.39, "magnetic_order": "none", "dimensions_of_bonding": 3, "is_polar": false, "nearest_neighbours_Å": {"Mg–Br": 2.63, "Rb–Br": 3.37}, "neighbours": {"Rb": "9 Br (1 at 3.37, 4 at 3.55 and 4 at 3.73 Å)", "Mg": "6 Br (4 at 2.63 and 2 at 2.68 Å) [MgBr₆ octahedron]", "Br1": "2 Mg at 2.63 Å (180° apart) and 4 Rb at 3.55 Å", "Br2": "1 Mg at 2.68 Å and 5 Rb (1 at 3.37 and 4 at 3.73 Å)"}, "lowest_mixture_of_other_formulas": [{"formula": "Rb4MgBr6", "space_group": "R-3c", "share_of_atoms": 0.524, "formation_energy_eV_per_atom": -1.931, "structure_is_from": "Alexandria"}, {"formula": "RbMgBr3", "space_group": "P6_3/mmc", "share_of_atoms": 0.476, "formation_energy_eV_per_atom": -1.848, "structure_is_by_analogy": true}], "energy_above_that_mixture_meV_per_atom": 8}, "notes_on_the_results": {"notes": ["Through its 6 Br, Mg shares corners with 4 Mg (Mg–Br–Mg 180°). That count leaves out Rb.", "Learned potentials relaxed some other structures of this formula and put them higher, and DFT didn't calculate them, so one may still be lower. The nearest are in space groups P2_1/c, Pnma and Pna2_1, and are estimated to lie about 15, 15 and 15 meV per atom higher.", "The relaxed crystal is itself among the listed phases, one built by analogy with a form of Rb₂MgCl₄.", "No moments survive from a start with parallel spins.", "The band gap is indirect, from the zone-boundary point k = (0.5, 0.5, 0) to Γ. The least direct gap lies at Γ. Here k is in the reciprocal axes of the conventional cell."]}, "run_times": {"relaxation_and_ground_state": ["The learned potential PET-MAD, first guess at the structure, which DFT may not use (7 atoms): 17 s on 4 vCPUs (AMD EPYC).", "r²SCAN+rVV10 single point, 2 runs (7 atoms): 6 s (147 k-points) and 10 s (36 k-points, spin-polarised) on 4 vCPUs (AMD EPYC).", "r²SCAN+rVV10 relaxation (7 atoms, 36 k-points, 5 steps): 11 s on 4 vCPUs (AMD EPYC).", "r²SCAN+rVV10 single point with band energies, 2 runs (7 atoms, 36 k-points): 7 s (bands at 14 k-points) and 11 s (bands at 50 k-points) on 4 vCPUs (AMD EPYC).", "Together these used 4.1 vCPU-minutes."]}}